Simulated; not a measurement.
{"formula": "Mn2CoSi", "space_group": "Pmmm", "property": "electric field gradients and quadrupole couplings", "method": {"name": "r²SCAN", "program": "dft", "known_error": "In our tests on 74 crystals, none a known magnet or with a U, 83 quadrupole couplings lay typically 10% from the measured ones, but small ones can be far off, and in four salts with nearly degenerate d orbitals Fe's Mössbauer splittings were mostly 1.6 to 3 times too large."}, "notes": ["The gradients are for atoms at rest. Vzz is the tensor's principal value of largest size. A coupling is the size of eQVzz/h, for the isotope's tabulated quadrupole moment Q (Stone, IAEA, INDC(NDS)-0833, 2021). A site's number counts its element's sites in the structure's order.", "The gradients are those of the magnetic state, whose order, uneven filling of the orbitals or slight distortion can give a site a gradient or an asymmetry that the structure's symmetry forbids. Where it makes a site's atoms differ, the largest is given. An NQR line leaves out the hyperfine field of that order, which would split it.", "The remaining notes are on the crystal's structure and ground state.", "r²SCAN puts the magnetic metals Cr, Fe and Co too low in energy beside many of their compounds, so one that has been made can seem unstable, most of all where that element is among its competing phases.", "r²SCAN can give a metal moments that are too large, or that the real one lacks, and can choose the wrong order.", "r²SCAN's large moments on Mn made several metals' volumes over 5% too large in our tests."], "caution": "Some of these results are doubtful; see the notes after them.", "structure": {"cell": {"a": 3.208, "b": 3.789, "c": 3.892}, "sites": [["Mn", "1a", 0, 0, 0], ["Mn", "1d", 0.5, 0, 0.5], ["Co", "1f", 0.5, 0.5, 0], ["Si", "1g", 0, 0.5, 0.5]], "relaxed_in": "r²SCAN", "starting_structure": "a calculated one from the Alexandria database"}, "values": {"sites": {"Mn1": {"Vzz_1e21_V_per_m2": -2.51, "asymmetry": 0.47, "isotope": "55Mn", "quadrupole_coupling_size_MHz": 20.0, "highest_NQR_line_MHz": 5.77}, "Mn2": {"Vzz_1e21_V_per_m2": -1.22, "asymmetry": 0.06, "isotope": "55Mn", "quadrupole_coupling_size_MHz": 9.74, "highest_NQR_line_MHz": 2.92}, "Co": {"Vzz_1e21_V_per_m2": 4.84, "asymmetry": 0.26, "Vzz_axis": "along a", "isotope": "59Co", "quadrupole_coupling_size_MHz": 49.1, "highest_NQR_line_MHz": 10.5}, "Si": {"Vzz_1e21_V_per_m2": -1.61, "asymmetry": 0.28}}}, "ground_state": {"method": "r²SCAN", "program": "dft", "energy_above_hull_meV_per_atom": 114, "magnetic_order": "ferrimagnetic"}, "notes_on_the_results": {"notes": ["By Löwdin's projections, Co's d orbitals hold 7.87 electrons, and dxy + dx²−y² − (dxz + dyz)/2 − dz² is +0.06, with z along the axis of Vzz. These counts move charge from anions to cations, so they compare only between sites with like neighbours, and to about 0.03 electron. A positive imbalance makes Vzz more positive, but uneven p orbitals, which aren't counted, often outweigh it.", "At Mn1, Mn2 and Si, a coarser mesh of k-points may change the gradient by up to a quarter, or by 0.04 × 10²¹ V/m² where it is small.", "The remaining notes are on the crystal's structure and ground state.", "Another structure of this formula, one from the Materials Project in space group F-43m, lies 43 meV per atom below the crystal."]}, "run_times": {"this_property": ["r²SCAN single point with electric field gradients, 2 runs (4 atoms, spin-polarised): 57 s (8,100 k-points) and 1.8 min (21,000 k-points) on 16 vCPUs.", "r²SCAN single point (4 atoms, 4,320 k-points, spin-polarised): 65 s on 16 vCPUs (AMD EPYC).", "Together these used 61 vCPU-minutes."]}}